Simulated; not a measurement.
{"formula": "Sr3(BO3)P", "space_group": "P6_3/mmc", "property": "effective masses", "method": {"name": "r²SCAN without spin–orbit coupling or phonons, as the bare bands' conductivity masses, averaged over each edge's carriers at 300 K", "program": "The DFT code and BoltzTraP2 26.3.1", "known_error": "In our tests against HSE06 with spin–orbit coupling, r²SCAN's mean masses were 8% off for the electrons of 12 semiconductors and 13% off for the holes of nine, which were mostly too light."}, "notes": ["A carrier's mass is the harmonic mean over directions.", "The distance to the next band is the least at one k-point, among the states within 0.1 eV of the edge.", "The remaining notes are on the crystal's structure and ground state.", "The gap in r²SCAN is typically 20 to 30% too narrow, by our tests."], "values": {"electron_mass_mₑ": 0.38, "electron_masses_by_direction_mₑ": {"in the ab plane": 0.34, "along c": 0.51}, "electron_density_of_states_mass_mₑ": 0.37, "effective_density_of_conduction_states_at_300_K_per_cm3": 5.6e+18, "conduction_bottom_at": "Γ", "distance_to_the_next_conduction_band_eV": 0.21, "hole_mass_mₑ": 1.2, "hole_masses_by_direction_mₑ": {"in the ab plane": 12, "along c": 0.41}, "hole_density_of_states_mass_mₑ": 6.7, "effective_density_of_valence_states_at_300_K_per_cm3": 4.4e+20, "valence_top_at": "K", "distance_to_the_next_valence_band_eV": 0.17}, "structure": {"cell": {"a": 5.262, "c": 12.742}, "sites": [["Sr", "2b", 0, 0, 0.25], ["Sr", "4f", "1/3", "2/3", 0.6009], ["B", "2c", "1/3", "2/3", 0.25], ["P", "2a", 0, 0, 0], ["O", "6h", 0.4845, 0.969, 0.25]], "relaxed_in": "r²SCAN", "starting_structure": "a measured one from the Crystallography Open Database"}, "ground_state": {"method": "r²SCAN", "program": "dft", "energy_above_hull_meV_per_atom": 0, "magnetic_order": "none"}, "run_times": {"this_property": ["r²SCAN single point with band energies (16 atoms, 50 k-points, bands at 30 k-points): 21 s on 4 vCPUs (Intel Xeon).", "r²SCAN single point with band energies, 4 runs (16 atoms, 50 k-points): from 10 s (bands at 248 k-points) to 35 s (bands at 320 k-points) on 16 vCPUs, summing to 89 s.", "BoltzTraP2, band interpolation and Boltzmann transport (16 atoms, 8 bands, 396 irreducible k-points): 6 s on 4 vCPUs (AMD EPYC).", "Together these used 26 vCPU-minutes."]}}